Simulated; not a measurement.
{"formula": "Ca4Bi2N", "space_group": "I4/mmm", "property": "relaxed structure and formation energy", "method": {"name": "r²SCAN+rVV10", "program": "our DFT code"}, "notes": ["A learned potential took the relaxation's first steps, and DFT finished it. No distortion of lower symmetry was looked for, except any that an order of spins or orbitals brings, so the crystal may be unstable against one.", "The values with spin–orbit coupling rest on a further run, with no atom moved. All the others leave it out. In our tests on six compounds, our DFT code and VASP differed by 0.01 eV per atom on average in the coupling's effect on the formation energy.", "The hull is built from a list of measured and predicted phases of these elements, in the same method. Most of those were relaxed by a learned potential and then loosely by DFT, which in a few left the potential's cell as it was.", "Without spin–orbit coupling, which lowers free atoms of Tl, Pb, Bi and Po, the cohesive energy is too high.", "The states at the Fermi level are averaged over about 0.1 eV.", "A label such as Ca1 counts that element's sites, in the structure's order.", "The formation energy is relative to fcc Ca, rhombohedral Bi and N₂ molecules.", "Our list of phases has no other structure of this formula, so none was compared."], "structure": {"cell": {"a": 4.806, "c": 16.148}, "sites": [["Ca", "4c", 0, 0.5, 0], ["Ca", "4e", 0, 0, 0.1553], ["Bi", "4e", 0, 0, 0.3571], ["N", "2a", 0, 0, 0]], "relaxed_in": "r²SCAN+rVV10", "before_relaxation": {"source": "a calculated one from the Alexandria database", "space_group": "I4/mmm", "cell": {"a": 4.863, "c": 16.331}, "sites": [["Ca", "4c", 0, 0.5, 0], ["Ca", "4e", 0, 0, 0.154], ["Bi", "4e", 0, 0, 0.3565], ["N", "2a", 0, 0, 0]]}}, "values": {"formation_energy_eV_per_atom": -1.108, "energy_above_hull_meV_per_atom": 56, "cohesive_energy_eV_per_atom": 3.79, "band_gap_eV": 0.0, "states_at_fermi_level_per_eV_per_atom": 0.41, "unenhanced_sommerfeld_coefficient_mJ_per_K2_per_mol_of_atoms": 0.96, "density_g_per_cm3": 5.27, "volume_Å3_per_atom": 26.64, "magnetic_order": "none", "formation_energy_with_spin_orbit_eV_per_atom": -1.121, "band_gap_with_spin_orbit_eV": 0.0, "states_at_fermi_level_with_spin_orbit_per_eV_per_atom": 0.42, "dimensions_of_bonding": 3, "is_polar": false, "nearest_neighbours_Å": {"Ca–N": 2.4, "Ca–Bi": 3.26}, "neighbours": {"Ca1": "2 N at 2.40 Å (180° apart) and 4 Bi at 3.33 Å", "Ca2": "1 N at 2.51 Å and 5 Bi (1 at 3.26 and 4 at 3.40 Å)", "Bi": "9 Ca (1 at 3.26, 4 at 3.33 and 4 at 3.40 Å)", "N": "6 Ca (4 at 2.40 and 2 at 2.51 Å) [NCa₆ octahedron]"}, "shortest_distances_of_other_pairs_Å": {"Ca–Ca": 3.4}, "lowest_mixture_of_other_formulas": [{"formula": "Ca3BiN", "space_group": "Pm-3m", "share_of_atoms": 0.714, "formation_energy_eV_per_atom": -1.254, "structure_is_from": "the Materials Project"}, {"formula": "Ca11Bi10", "space_group": "I4/mmm", "share_of_atoms": 0.25, "formation_energy_eV_per_atom": -0.98, "structure_is_from": "the Materials Project"}, {"formula": "CaBi2", "space_group": "Cmcm", "share_of_atoms": 0.036, "formation_energy_eV_per_atom": -0.641, "structure_is_from": "the Materials Project"}], "energy_above_that_mixture_meV_per_atom": 56}, "notes_on_the_results": {"notes": ["No lower state came from starting with parallel or opposed spins."], "on_the_method": {"known_error": "On compounds with a large volume per atom in our tests, it missed measured formation enthalpies by 0.06 eV per atom and volumes by 1.7% on average. Its competing phases and elements may have used any of our builds. Put on one zero, their energies agreed within 0.13 meV per atom in nine of ten, but about one magnetic run in fifty ended in another state."}}, "run_times": {"relaxation_and_ground_state": ["The learned potential PET-MAD, first guess at the structure, which DFT may not use (7 atoms): 15 s on 4 vCPUs (AMD EPYC).", "Our DFT code, r²SCAN+rVV10 single point, 7 runs (7 atoms): from 8 s (75 k-points, spin-polarised) to 16 s (243 k-points, spin-polarised, light settings) on 4 vCPUs (AMD EPYC), summing to 78 s.", "Our DFT code, r²SCAN+rVV10 single point, 4 runs (14 atoms, 128 k-points, spin-polarised, light settings): 9 to 12 s each on 16 vCPUs (AMD EPYC), summing to 43 s.", "Our DFT code, r²SCAN+rVV10 relaxation (7 atoms, 243 k-points, 4 steps): 9 s on 16 vCPUs (AMD EPYC).", "Our DFT code, r²SCAN+rVV10 single point with band energies (7 atoms, 243 k-points, bands at 127 k-points): 7 s on 16 vCPUs (AMD EPYC).", "Our DFT code, r²SCAN+rVV10 single point with density of states (7 atoms, 147 k-points, 1,176-point k-mesh for the density of states): 9 s on 16 vCPUs (AMD EPYC).", "Our DFT code, r²SCAN+rVV10+SOC single point with density of states (7 atoms, 147 k-points, 1,176-point k-mesh for the density of states): 18 s on 16 vCPUs (AMD EPYC).", "Together these used 29 vCPU-minutes."]}}